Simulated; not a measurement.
{"film": "amorphous In–Ga–Zn oxide (In:Ga:Zn = 2:1:3)", "defect": "two H in an oxygen vacancy", "method": "Plane-wave PAW DFT in VASP 6.6.1, with the potentials In_d, Ga_d_GW, Zn, O and H, at 450 eV, in a periodic amorphous cell of about 72 metal atoms, made self-consistent at the one k-point (¼, ¼, ¼). Each run begins with a rough one in PBEsol, which in a charged cell gives a BRMIX warning, as it starts from neutral atoms. Every run is a single point at a structure that r²SCAN relaxed in our DFT code, in a cell that a learned potential had quenched. A defect's structure is a minimum from a search about one site. It needn't be the lowest there, nor its charge the stable one. The cell has one defect for about 100 O, and a uniform background cancels any charge. Its O are matched to the perfect film's by the least movement, which also names any vacant site, and a distance from the defect is from the nearest of that site and its H. r²SCAN and LAK are meta-GGAs, and HSE06 is a screened hybrid. A shift is a core electron's binding energy, as XPS sees it, less its element's mean in the perfect cell. An initial-state shift has no hole, and is that of the depth of r²SCAN's 1s level, for the metals too. A shift with the hole comes from the cost in total energy of taking an electron from one atom's O 1s, In 3d, Ga 2p or Zn 2p shell and out of the cell, while the valence electrons relax, without spin, and the atoms and the other core electrons are held. That cost less the 1s level's depth is set against its mean over eight O, or two atoms of that metal, drawn at random from the perfect cell, and the difference is added to the initial-state shift. A defect's cell is aligned with the perfect one on the levels of the half of the atoms that lie furthest from the defect. The atoms described are any hydroxyl's O, the nearest metal to any H on metal and, where electrons are trapped, the nearby metal or pair of metals whose spheres gain most s electrons in r²SCAN. Beside an H, those must also match the metals that hold the electrons in our DFT code. If that leaves no O or no metal, the most changed one is added, which is that within 4 Å whose 1s level the defect moves most, up or down. In, Ga and Zn count as bonded to O within 2.65, 2.35 and 2.5 Å, and to H within 2.45, 2.2 and 2.25, and H to O within 1.3.", "film's_making": "The film is modelled by 7 cubic, periodic and stoichiometric cells of 162 atoms, with no surface and no hydrogen of their own. A learned potential cooled each from a melt, at 10 K/ps from 1,900 to 700 K, at no pressure. 3 more of this film's cells were dropped for beginning to crystallise. r²SCAN relaxed the cells to zero pressure, though a cube keeps a shear stress of about 1 GPa, and aged them: it put a vacancy (neutral, and +2) or a proton at each O, or a hydride beside each metal atom, relaxed, undid that and relaxed again, and kept any form that was over 0.04 eV lower with no O–O or metal–metal bond. A wider search can still find lower ones. A sputtered or ALD film isn't made so, and its structure may differ.", "known_errors": "An initial-state shift can have the wrong sign beside a defect: in our first 450 or so defects, r²SCAN's hole added 0.4 to 1.0 eV at a hydroxyl, and took 0.3 to 1.0 eV from a metal with trapped electrons, 0.2 ± 0.1 from a hydride's metal and 0.1 ± 0.2 from an O beside a vacancy. Beside a charged defect that was alone, with no free carriers, the shifts would be roughly 0.2 eV higher for each positive charge and lower for each negative one, which can be 100% of them, and that isn't added. The few drawn atoms leave the zero of the shifts with a hole unsure by about 0.04 eV, or 8% of a shift of 0.5 eV. In five defects' cells, a cutoff of 600 eV or four k-points moved r²SCAN's shifts by at most 0.01 eV, or 2% of their mean size. Between gases, such shifts were within about 5% of those of PySCF with all electrons, though each metal had only two or three gases. No larger cell was tried, and no second code has repeated a film.", "lab_check": "Against hydroxyls' measured O 1s shifts in eight crystalline hydroxides and oxyhydroxides, r²SCAN's were 14% (0.16 eV) off on average, mostly too small, which passes our bar of 25%. LAK's and HSE06's were 12% off. In amorphous InGaZnO₄, ZnGa₂O₄ and ZnAl₂O₄, seven separations of O 1s from a metal's line, less the same in that metal's own oxide, were 92% (0.23 eV) off in r²SCAN, which misses that bar, though the sources themselves scatter by 0.1 to 0.3 eV. The shifts of metal–metal bonds in GaSe and InSe had the right sign and were 33% too small, but are too few for a test. No shift at a vacancy or a hydride was checked.", "series": "XPS shifts: pairs of H in oxygen vacancies in amorphous In–Ga–Zn oxide (In:Ga:Zn = 2:1:3)", "cell": {"name": "cell 5, site 154", "atoms_with_no_defect": "In24 Ga12 Zn36 O90", "side_Å": 12.71, "film's_density_g/cm³": 6.06}, "charge": "0", "hydrogen_is": "two H on metals", "metals_about_the_vacant_site_in_the_perfect_film": "In3Zn", "atoms_within_4_Å_of_the_defect_or_described_below,_by_their_numbers_in_this_cell,_xyz_in_Å": "the vacant site: 0.17 0.32 -0.35; H 161: 0.00 0.00 0.00; H 162: 2.01 3.62 -1.49; Zn 56: 1.67 3.65 0.03; In 1: 1.77 0.04 0.83; In 4: -1.67 -0.47 -0.91; O 141: -1.77 1.73 -0.77; Zn 52: -0.83 2.12 1.01; O 154: 0.23 2.58 -2.96; In 9: 1.30 0.76 -2.62; O 137: 2.65 0.84 -0.94; O 89: -0.53 -0.29 -2.80; O 142: 0.75 -1.39 2.10; O 96: 1.14 2.16 1.26; Zn 58: -0.90 -2.22 1.25; O 81: -0.74 -2.55 -0.68; Ga 29: 0.75 4.10 -3.89; O 148: 3.53 3.94 0.84; O 91: 4.76 2.95 -1.82; Zn 71: 4.27 5.10 -0.53; O 146: 2.65 3.93 -4.28; O 103: 0.85 5.42 0.44; O 147: 1.02 5.86 -3.20; Zn 69: 0.62 6.31 -1.23; Zn 45: 1.14 -2.62 -1.26; In 3: 4.26 2.03 0.05; O 107: 3.81 6.13 -2.13; O 112: 2.57 -1.85 -0.05; O 110: -2.71 -1.41 0.83; O 77: -2.20 1.33 2.17; In 14: 4.22 2.56 -3.82; O 155: 1.82 -1.69 -2.85; Ga 27: -1.52 2.91 -2.36; In 18: 3.00 5.98 -4.15; O 158: 2.94 0.89 -3.85; O 157: -1.66 4.32 -1.01; Zn 65: 1.95 -2.96 1.51; Zn 40: 3.87 -0.71 -1.33", "atoms": [{"line": "O 1s of atom 137", "is": "the most changed O within 4 Å", "neighbours_(and_how_many_O_each_metal_has)": "Zn at 2.01 Å (4 O), In at 2.13 Å (5 O), In at 2.16 Å (5 O), In at 2.23 Å (5 O)", "from_the_defect_Å": 2.6, "in_the_perfect_film": "Zn at 1.99 Å (4 O), In at 2.14 Å (5 O), In at 2.17 Å (6 O), In at 2.21 Å (6 O)", "moved_from_there_Å": 0.19, "initial-state_shift_in_r²SCAN_eV": 0.35, "of_which_the_change_from_the_perfect_film_eV": 0.33, "shift_with_the_hole_eV": {"r²SCAN": 0.06, "LAK": 0.05, "HSE06": 0.1}}, {"line": "In 3d of atom 1", "is": "the nearest metal to an H on metal", "neighbours": "O at 2.13, 2.16, 2.18, 2.23 and 2.26 Å; H at 1.96 Å; nearest metal Zn at 3.08 Å", "from_the_defect_Å": 1.96, "in_the_perfect_film": "O at 2.10, 2.17, 2.18, 2.20, 2.21 and 2.25 Å; nearest metal Zn at 3.05 Å", "moved_from_there_Å": 0.1, "initial-state_shift_in_r²SCAN_eV": 0.23, "of_which_the_change_from_the_perfect_film_eV": 0.46, "shift_with_the_hole_eV": {"r²SCAN": 0.03, "LAK": 0.04, "HSE06": 0.05}}, {"line": "Zn 2p of atom 56", "is": "the nearest metal to an H on metal", "neighbours": "O at 1.99, 2.01 and 2.06 Å; H at 1.56 Å; nearest metal Zn at 3.03 Å", "from_the_defect_Å": 1.56, "in_the_perfect_film": "O at 1.81, 1.85 and 2.02 Å; nearest metal Zn at 2.88 Å", "moved_from_there_Å": 0.61, "initial-state_shift_in_r²SCAN_eV": 0.23, "of_which_the_change_from_the_perfect_film_eV": -0.76, "shift_with_the_hole_eV": {"r²SCAN": -0.16, "LAK": -0.2, "HSE06": -0.22}}], "other_atoms_within_4_Å": {"columns": "the atom (and its neighbours), its distance from the defect in Å, its initial-state shift in r²SCAN, and the change in that from the perfect film, in eV", "rows": ["In 4 (5 O and 1 H, was 6 O) 1.96 0.33 0.21", "O 141 (InGaZn2) 2.44 0.13 0.32", "Zn 52 (4 O, was 5 O) 2.47 0.15 0.23", "O 154 (InGa2) 2.53 0.07 -0.02", "In 9 (5 O, was 6 O) 2.57 0.42 0.32", "O 89 (In2Zn2) 2.61 0.04 0.28", "O 142 (In2Zn2) 2.63 0.61 0.04", "O 96 (InZn3) 2.63 0.45 -0.03", "Zn 58 (4 O) 2.70 0.26 0.00", "O 81 (InZn3) 2.74 0.21 0.06", "Ga 29 (4 O) 2.75 -0.06 0.05", "O 148 (InZn3) 2.81 0.32 -0.21", "O 91 (In2Ga) 2.86 0.18 -0.11", "Zn 71 (4 O) 2.87 0.22 -0.01", "O 146 (In3Ga) 2.88 -0.14 -0.01", "O 103 (Zn4, was Zn3) 2.88 0.20 0.18", "O 147 (InGaZn2) 2.98 0.06 0.15", "Zn 69 (4 O) 3.03 0.26 0.21", "Zn 45 (4 O) 3.13 -0.04 0.16", "In 3 (5 O) 3.15 0.39 0.15", "O 107 (InGaZn2) 3.15 0.20 0.02", "O 112 (InZn3) 3.17 -0.08 0.06", "O 110 (In2Zn2) 3.17 0.04 0.04", "O 77 (Zn4) 3.37 -0.13 -0.08", "In 14 (5 O, was 4 O) 3.38 0.28 -0.02", "O 155 (In2Zn2) 3.61 -0.23 0.19", "Ga 27 (5 O) 3.68 0.00 0.11", "In 18 (6 O) 3.69 -0.01 0.03", "O 158 (In3) 3.72 -0.27 0.04", "O 157 (Ga2Zn) 3.76 -0.23 0.04", "Zn 65 (4 O) 3.86 -0.21 -0.02", "Zn 40 (4 O) 3.97 0.13 0.06"]}, "initial-state_shifts_in_r²SCAN_of_the_cell's_89_O": {"mean_change_from_the_perfect_film_of_the_19_within_4_Å_eV": 0.07, "greatest_eV": {"here": 0.7, "at_the_same_sites_in_the_perfect_film": 0.69}, "number_over_+0.8_eV": {"here": 0, "at_the_same_sites_in_the_perfect_film": 0}}, "mean_seconds_for_one_hole_on_16_vCPUs,_with_the_last_two_starting_from_r²SCAN's_orbitals": {"the start in PBEsol": 269, "r²SCAN": 439, "LAK": 523, "HSE06": 2653}, "run_times": ["r²SCAN ground state, with core levels and field gradients, in VASP, 2 runs (162 to 163 atoms): 600 to 615 s each on 16 vCPUs (AMD EPYC).", "single points with a core hole in r²SCAN, then LAK, then HSE06, in VASP, 3 runs (163 atoms): 3,106 to 4,342 s each on 16 vCPUs (AMD EPYC, Intel Xeon).", "LAK ground state, with core levels and field gradients, in VASP (163 atoms): 507 s on 16 vCPUs (Intel Xeon).", "HSE06 ground state, with core levels and field gradients, in VASP (163 atoms): 3,052 s on 16 vCPUs (AMD EPYC)."]}